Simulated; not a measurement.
{"formula": "FeNi8", "space_group": "I4/mmm", "property": "dilute substitutional solute", "of": {"solute": "P"}, "method": {"name": "r²SCAN supercell, relaxed in a fixed cell and corrected for its strain", "program": "dft", "known_error": "In pure non-magnetic metals, plain r²SCAN missed 22 measured heats of solution by 0.13 eV on average and up to 0.5, 32 changes of volume by 0.6 Å³ and up to 3.8, with transition metals' the worst, and 18 bindings with a vacancy by 0.07 eV and up to 0.2, and all three heats at saturation were 0.3 to 0.7 eV too high; no compound was checked; no magnet was checked in this functional."}, "notes": ["One atom of P took the place of one of Fe or Ni in a ferromagnetic supercell of 72 atoms that repeats every 10.2 Å, and the atoms were relaxed in the fixed cell. Each of three unlike sites was calculated.", "An element's sites are numbered in the order in which the structure lists them.", "The remaining notes are on the crystal's structure and ground state.", "r²SCAN can give a metal moments that are too large, or that the real one lacks, and can choose the wrong order."], "values": {"replaces": "Fe", "heat_of_solution_from_its_element_eV": -0.88, "chemical_potential_of_the_replaced_atom_for_that_heat_from_its_element_eV": -0.54, "heat_of_solution_at_saturation_eV": 0.87, "change_of_volume_Å3_per_solute_atom": -1.7}, "structure": {"cell": {"a": 7.401, "c": 3.489}, "sites": [["Fe", "2a", 0, 0, 0], ["Ni", "8h", 0.3339, 0.3339, 0], ["Ni", "8i", 0.3333, 0, 0]], "relaxed_in": "r²SCAN", "starting_structure": "a calculated one from the Alexandria database"}, "ground_state": {"method": "r²SCAN", "program": "dft", "energy_above_hull_meV_per_atom": 0, "magnetic_order": "ferromagnetic"}, "notes_on_the_results": {"notes": ["Its heat of solution on Fe is −0.88 eV, counted from black P (space group Cmce; measured enthalpies usually start from red P or else from white P, which lies higher), so dissolving it gives off heat. That is for the growth of the host that favours the solute most, with a chemical potential, counted from the element at 0 K, of −0.54 eV for Fe, in equilibrium with elemental Ni. The heat would be −0.67 eV on Ni2 and −0.66 eV on Ni1, in the growth that favours each. So those differences needn't be site preferences. The P prefers the site of Fe to that of Ni2 by 0.21 eV where the host is grown poorest in Fe, and the site of Fe to that of Ni2 by 0.16 eV where it is poorest in Ni. At saturation the heat on Fe is 0.87 eV, with chemical potentials, counted from the elements at 0 K, of −1.75 eV for P and −0.54 eV for Fe, in equilibrium with elemental Ni and solid Ni₃P from the Materials Project. The higher the heat at saturation, the less dissolves.", "With the P on Fe, relaxing moves the nearest atoms: 12 Ni by 0.02 Å inwards. The P stays on the site, and as nearest neighbours has 12 Ni at 2.44 Å. By the cell's stress and the host's bulk modulus, each atom of P would shrink the crystal by 1.7 Å³, or 16% of a mean atom's volume. The P has next to no moment. It changes the crystal's net moment by −3.89 μB.", "On Ni2 the P would change the volume by +0.1 Å³, and has 11 Ni at 2.38 to 2.48 Å and 1 Fe at 2.59 Å. On Ni1 it would change the volume by +0.1 Å³, and has 10 Ni at 2.38 to 2.49 Å and 2 Fe at 2.60 Å.", "No site between the atoms was calculated. Each cell was relaxed again after the P had been pushed 0.3 Å off its place, so that no symmetry could hold it. That gained no more than 0.02 eV. A lower form may still have been missed. Zero-point motion and the entropy of vibrations are left out."]}, "run_times": {"this_property": ["Choice of a supercell: 3 s on 16 vCPUs (AMD EPYC).", "r²SCAN single point (9 atoms, 1,536 k-points, spin-polarised): 30 s on 4 vCPUs (AMD EPYC 9R45).", "r²SCAN single point, 5 runs (spin-polarised): from 20 s (9 atoms, 1,536 k-points) to 15 min (72 atoms, 192 k-points) on 16 vCPUs (Intel Xeon), summing to 35 min.", "r²SCAN relaxation in a fixed cell, 9 runs (72 atoms, 3×3×3 k-mesh, spin-polarised): from 83 s (4 steps) to 17 min (5 steps) on 16 vCPUs, summing to 65 min.", "Together these used 27 vCPU-hours.", "Its runs, timed or not, include those on the perfect crystal, but not any shared ones behind its elements' energies and its competing phases."]}}